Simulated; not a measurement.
{"formula": "SnS", "space_group": "Pnma", "property": "point defect", "of": {"defect": "S on Sn's site"}, "method": {"name": "HSE06 supercell at one k-point, with the atoms held where r²SCAN+rVV10 left them after a search in PBEsol, and corrected for its size", "program": "VASP 6.6.1, with our DFT code for the band gap and the permittivities, our DFT code for the step to the valence-band top, and pydefect 0.10.1 for the correction", "known_error": "This sort of defect wasn't checked systematically, but donors' levels deeper than 0.1 eV were 0.3 eV from measured ones on average, and anion vacancies' 0.5 eV. Any check of this hybrid's levels against measurement, here or in the notes, used r²SCAN's step from the supercell's highest filled level to the valence-band top. None was repeated with the hybrid's own step, which is used here. That step is calculated in our DFT code, and is taken to be the same in VASP. At its one k-point the perfect supercell has relaxed to a structure that differs by 0.10 Å (root mean square) from the crystal's own cell. The band edges are that cell's, and the supercell's may differ, so the levels' places in the gap are less sure."}, "notes": ["Charges from +2 to −2 were calculated, in a supercell of 48 atoms whose images lie 9.7 Å apart. There, at one mean-value k-point, away from Γ, VASP relaxed 18 defect structures with PBEsol, and then, with r²SCAN+rVV10, the best at each charge that the defect held. A relaxation stops, often at its first step in the second functional, once it is predicted to gain under 4 meV more in the first or 8 meV in the second, and that gain is counted. One that runs out of steps may have up to 50 meV left. The size correction (after Kumagai and Oba) uses a static permittivity of 23 to 33 by axis."], "caution": "Some of these results are doubtful; see the notes after them.", "structure": {"cell": {"a": 11.176, "b": 3.956, "c": 4.444}, "sites": [["Sn", "4c", 0.1186, 0.25, 0.1289], ["S", "4c", 0.3501, 0.25, 0.0154]], "relaxed_in": "r²SCAN+rVV10", "starting_structure": "a measured one from the Crystallography Open Database"}, "values": {"host_band_gap_eV": 1.18, "stable_charges": [0, -2], "transition_levels": [{"charges": "0/-2", "above_valence_band_eV": 0.56, "below_conduction_band_eV": 0.62}]}, "ground_state": {"method": "r²SCAN+rVV10", "program": "our DFT code", "energy_above_hull_meV_per_atom": 0, "magnetic_order": "none"}, "notes_on_the_results": {"notes": ["VASP then ran HSE06 on five of the defect's structures and on the perfect cell, with the atoms held. Those are the states that were stable in r²SCAN or might become so, and the hybrid hasn't tested any other charge. The valence-band top is the perfect cell's highest level, moved by HSE06's own step from its k-point to the true top, and the gap of 1.2 eV is HSE06's by our DFT code. These values leave out spin–orbit coupling, which narrows the ground state's gap by 0.02 eV. The step from the perfect cell's highest filled level to the valence-band top is 0.44 eV, by two HSE06 runs in our DFT code on r²SCAN+rVV10's structures: the perfect supercell at its one k-point, and the crystal's own cell on a k-mesh. Having only one k-point shifts that level, usually downwards through the exact exchange, and counting the step from it cancels that error.", "As the Fermi level rises through the gap, the defect's charge goes from 0 to −2. (0/−2) lies 0.56 eV above the valence-band top and 0.62 eV below the conduction-band bottom. It takes more than one electron at once (negative U), and there the charge −1 lies 0.14 eV higher. No positive state was found to be stable in the gap (though +2 misses by only 0.01 eV).", "Counting from the valence-band top, the study from r²SCAN+rVV10's energies, in the same gap, has (0/−2) at 0.51 eV.", "At a charge of 0, it has 2 S at 2.06 to 2.09 Å, where Sn had 3 S at 2.64 Å, and lies 0.7 Å off the site. At a charge of −2, it has 1 S at 2.05 Å, where Sn had 3 S at 2.64 Å, and lies 1.5 Å off the site.", "Places off the site weren't searched at a charge of +2, and so small an ion may lie lower at one. Only the nearest neighbours are listed, so longer bonds may be left out.", "The remaining notes are on the crystal's structure and ground state.", "At its size, the gap in r²SCAN+rVV10 is typically 20 to 40% too narrow, by our tests, and can be under half the real one."]}, "run_times": {"this_property": ["Our DFT code, r²SCAN single point, 2 runs (8 atoms): 4 s (50 k-points) and 9 s (210 k-points) on 4 vCPUs (Intel Xeon 6975P-C).", "Our DFT code, r²SCAN single point with band energies, 5 runs (8 atoms): from 5 s (50 k-points, bands at 6 k-points) to 11 s (50 k-points, bands at 35 k-points) on 4 vCPUs, summing to 38 s.", "Our DFT code, HSE06 single point with band energies (8 atoms, 72 k-points, bands at 8 k-points): 2.0 min on 16 vCPUs (AMD EPYC).", "Our DFT code, r²SCAN DFPT Γ-point phonons, permittivity and Born charges with their ground state (8 atoms, 120 k-points, 360-point k-mesh for the density and further k-points of its own for the field's response): 6.5 min on 4 vCPUs (Intel Xeon Platinum 8488C).", "pydefect, finite-size charge corrections, 20 runs: 2 to 3 s each on 4 vCPUs (AMD EPYC), summing to 45 s.", "Our DFT code, HSE06 single point of the perfect supercell for the step to the valence-band top (48 atoms, 1 k-point): 14 s on 16 vCPUs (Intel Xeon).", "Our DFT code, HSE06 single point with band edges for the step to the valence-band top (8 atoms, 126 k-points): 14 s on 16 vCPUs (Intel Xeon).", "Its runs, timed or not, include those on the perfect crystal, and the semilocal search for the defect's structures."]}}